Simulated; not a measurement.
{"formula": "TiOBr", "space_group": "Pmmn", "property": "relaxed structure and ground state", "method": {"name": "LDA", "program": "dft", "in_general": "The crystal is relaxed with density functional theory in a plane-wave PAW code, using LDA, the local density approximation, with spin. DFT starts from a learned potential's guess (PET-MAD or PET-OMat) where that lies near the starting structure, and from the starting structure too where the guess goes far. A few collinear magnetic orders are tried wherever a moment survives, and the relaxation keeps the starting symmetry unless such an order lowers it. All this is at 0 K, for perfectly ordered crystals, without zero-point energy, spin–orbit coupling, a Hubbard U or long-range dispersion forces.", "caveats": ["Its PAW files were made for PBE, and in tests two programs' LDA formation energies typically differed by 0.01 eV per atom, and by 0.02 in oxides."]}, "values": {"volume_Å3_per_atom": 16.8, "density_g_per_cm3": 4.74, "formation_energy_eV_per_atom": -2.366, "band_gap_eV": 0.0, "magnetic_order": "none"}, "structure": {"origin_choice": 2, "cell": {"a": 3.3, "b": 3.96, "c": 7.712}, "sites": [["Ti", "2a", 0.25, 0.25, 0.0794], ["O", "2b", 0.25, 0.75, 0.073], ["Br", "2b", 0.25, 0.75, 0.6704]], "relaxed_in": "LDA", "starting_structure": "a measured one from the Crystallography Open Database", "before_relaxation": {"space_group": "Pmmn", "origin_choice": 2, "cell": {"a": 3.487, "b": 3.787, "c": 8.529}, "sites": [["Ti", "2a", 0.25, 0.25, 0.1108], ["O", "2b", 0.25, 0.75, 0.055], ["Br", "2b", 0.25, 0.75, 0.672]]}}, "measured": ["Measured at an unlisted temperature: a = 3.487 Å, b = 3.787 Å and c = 8.529 Å (Zeitschrift für anorganische und allgemeine Chemie 387, 137, 1972; COD 1523160). The relaxed volume is 10.5% smaller. In the measured cell, the relaxed fractional coordinates put every atom within 0.27 Å of its measured place."], "notes_on_the_results": {"notes": ["Relaxed TiOBr: space group Pmmn, 6 atoms in the primitive cell, 16.80 Å³ per atom, 4.74 g/cm³", "Neighbours: Ti has 4 O (2 at 1.98 and 2 at 2.03 Å) and 2 Br at 2.54 Å [TiO₄Br₂ octahedron, angles 81 to 109°]. O has 4 Ti (2 at 1.98 and 2 at 2.03 Å). Br has 2 Ti at 2.54 Å (81° apart). The shortest Ti–Ti distance is 2.85 Å.", "The strongest bonds, judged by their lengths, form layers, and the shortest contact between those is Br–Br at 3.68 Å.", "DFT ends in this structure both from the starting structure and from a learned potential's guess.", "Formation energy: −2.366 eV per atom, from ω-Ti (space group P6/mmm; LDA puts this form 24 meV per atom lower than hcp Ti), O₂ molecules and solid Br₂ (space group Cmce).", "Magnetism: no moments. No lower state came from starting with parallel or opposed spins.", "Band gap (LDA): none, so it is a metal. The density of states at the Fermi level, averaged over about 0.1 eV, is 0.53 per eV per atom."]}, "run_times": {"this_calculation": ["LDA single point, 14 runs: from 3 s (6 atoms, 168 k-points, spin-polarised, light settings) to 10 s (12 atoms, 84 k-points, spin-polarised, light settings) on 4 vCPUs, summing to 79 s.", "LDA relaxation, 4 runs (6 atoms): from 5 s (144 k-points, 3 steps) to 19 s (144 k-points, spin-polarised, 11 steps) on 4 vCPUs (AMD EPYC), summing to 45 s.", "LDA relaxation (6 atoms, 880 k-points, 8 steps): 9 s on 16 vCPUs (Intel Xeon).", "LDA single point with band energies (6 atoms, 432 k-points, bands at 350 k-points): 7 s on 4 vCPUs (AMD EPYC).", "Together these used 11 vCPU-minutes."]}}